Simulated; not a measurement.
{"formula": "ZrFe4Pt", "space_group": "F-43m", "property": "relaxed structure and formation energy", "method": {"name": "r²SCAN", "program": "dft", "known_error": "On magnetic metals in our tests, it missed measured formation enthalpies by 0.08 eV per atom and volumes by 2% on average. Its competing phases and elements may have used any of our builds. Put on one zero, their energies agreed within 0.13 meV per atom in nine of ten, but about one magnetic run in fifty ended in another state."}, "notes": ["A learned potential took the relaxation's first steps, and DFT finished it. No distortion of lower symmetry was looked for, except any that an order of spins or orbitals brings, so the crystal may be unstable against one.", "The values with spin–orbit coupling rest on a further run, with no atom moved and the spins started along c. All the others leave it out.", "The hull is built from a list of measured and predicted phases of these elements, in the same method. Most of those were relaxed by a learned potential and then loosely by DFT, which in a few left the potential's cell as it was.", "In our tests the cohesive energies of 22 transition metals missed by 0.4 eV per atom on average, and a compound carries its elements' errors in proportion.", "The states at the Fermi level are averaged over about 0.1 eV.", "The formation energy is relative to ω-Zr (lower in r²SCAN than its usual form), ferromagnetic bcc Fe and fcc Pt.", "Our list of phases has no other structure of this formula, so none was compared.", "r²SCAN puts the magnetic metals Cr, Fe and Co too low in energy beside many of their compounds, so one that has been made can seem unstable, most of all where that element is among its competing phases. In our tests, the formation energies of CoSb, Co₂P, Zr₂Co, HfCo₂, FeGe, FeSi and Cr₃Si lay about 0.1 to 0.2 eV per atom above measured ones, but those of Pt's alloys with Cr or Fe (CrPt₃, FePt, FePt₃ and Fe₃Pt) lay about as far below.", "r²SCAN can give a metal moments that are too large, or that the real one lacks, and can choose the wrong order."], "structure": {"cell": {"a": 6.919}, "sites": [["Zr", "4a", 0, 0, 0], ["Fe", "16e", 0.6246, 0.6246, 0.6246], ["Pt", "4c", 0.25, 0.25, 0.25]], "relaxed_in": "r²SCAN", "before_relaxation": {"source": "a calculated one from the Alexandria database", "space_group": "F-43m", "cell": {"a": 6.892}, "sites": [["Zr", "4a", 0, 0, 0], ["Fe", "16e", 0.6256, 0.6256, 0.6256], ["Pt", "4c", 0.25, 0.25, 0.25]]}}, "values": {"formation_energy_eV_per_atom": -0.287, "energy_above_hull_meV_per_atom": 116, "cohesive_energy_eV_per_atom": 5.29, "band_gap_eV": 0.0, "states_at_fermi_level_per_eV_per_atom": 0.93, "unenhanced_sommerfeld_coefficient_mJ_per_K2_per_mol_of_atoms": 2.2, "density_g_per_cm3": 10.22, "volume_Å3_per_atom": 13.8, "magnetic_order": "ferromagnetic", "kind_of_order_is_decided_in_this_method": true, "net_moment_μB_per_formula_unit": 9.79, "formation_energy_with_spin_orbit_eV_per_atom": -0.284, "band_gap_with_spin_orbit_eV": 0.0, "states_at_fermi_level_with_spin_orbit_per_eV_per_atom": 0.92, "dimensions_of_bonding": 3, "is_polar": false, "nearest_neighbours_Å": {"Fe–Fe": 2.44, "Fe–Pt": 2.87, "Zr–Fe": 2.87}, "neighbours": {"Zr": "12 Fe at 2.87 Å and 4 Pt at 3.00 Å", "Fe": "6 Fe (3 at 2.44 and 3 at 2.45 Å), 3 Pt at 2.87 Å and 3 Zr at 2.87 Å [icosahedron]", "Pt": "12 Fe at 2.87 Å and 4 Zr at 3.00 Å"}, "lowest_mixture_of_other_formulas": [{"formula": "Fe", "share_of_atoms": 0.667}, {"formula": "ZrPt", "space_group": "Cmcm", "share_of_atoms": 0.333, "formation_energy_eV_per_atom": -1.207, "structure_is_from": "the Materials Project"}], "energy_above_that_mixture_meV_per_atom": 116}, "run_times": {"relaxation_and_ground_state": ["The learned potential PET-OMat, first guess at the structure, which DFT may not use (6 atoms): 9 s on 4 vCPUs (AMD EPYC).", "r²SCAN single point (6 atoms, 5×5×5 k-mesh, spin-polarised): 11 s on 4 vCPUs (AMD EPYC).", "r²SCAN relaxation (6 atoms, 8×8×8 k-mesh, spin-polarised, 5 steps): 18 s on 4 vCPUs (AMD EPYC).", "r²SCAN relaxation, 2 runs (12 atoms, 256 k-points, spin-polarised): 12 s (5 steps) and 21 s (8 steps) on 16 vCPUs (AMD EPYC).", "r²SCAN single point, 10 runs: from 7 s (6 atoms, 8×8×8 k-mesh, light settings) to 32 s (12 atoms, 256 k-points, spin-polarised, light settings) on 4 vCPUs, summing to 3.5 min.", "r²SCAN single point (12 atoms, 500 k-points, spin-polarised): 13 s on 16 vCPUs (AMD EPYC).", "r²SCAN single point with band energies (6 atoms, 10×10×10 k-mesh, bands at 108 k-points, spin-polarised): 32 s on 4 vCPUs (AMD EPYC).", "r²SCAN single point with density of states (6 atoms, 6×6×6 k-mesh, 12×12×12 k-mesh for the density of states, spin-polarised): 18 s on 4 vCPUs (AMD EPYC).", "r²SCAN+SOC single point with density of states (6 atoms, 6×6×6 k-mesh, 12×12×12 k-mesh for the density of states): 18 s on 16 vCPUs (AMD EPYC).", "Together these used 37 vCPU-minutes."]}}